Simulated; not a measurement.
{"formula": "ZnTe", "space_group": "F-43m", "property": "a dopant's or impurity's charge states, levels and formation energy", "of": {"defect": "Cu on Zn's site"}, "series": ["Guests on Zn's site in ZnTe (F-43m)", "Cu on Zn's site in different crystals"], "results": {"r²SCAN+rVV10": {"method": {"name": "r²SCAN+rVV10 supercell at one k-point, searched from several starting structures in PBEsol, corrected for its size, and set against HSE06's band edges, with the energies of the states that are stable or nearly so from a larger supercell of 128 atoms", "program": "VASP 6.6.1 for the supercells and the alignment of the band edges, and our DFT code for the host's permittivities, gap in HSE06 and competing phases, with our own scripts for the search, the relaxations and the size correction", "known_error": "As it's run here, against 45 measured levels of 3d metals on a site (19 in Si or Ge), this method was 0.21 eV off on average, or 17% of the gap (101% at worst), and mostly too high, where guessing mid-gap is 24% off. Any that it didn't find in the gap (8) count as at its edge. That missed our pass mark, since it often mistook the change from one guest to another. As it's run here, 30 levels of 3d metals were 0.19 eV from measured ones on average, or 22% of their mean depth, and mostly too high. Any that it didn't find in the gap (1) count as at its edge. The tests of the method as it's run here weren't blind: the calculation, and our rules for which values count, were refined after results on those cases had been seen, though nothing was fitted to them. With earlier builds and no larger supercell, a blind test passed our mark on 28 levels of Ti to Cu, nearly all in tetrahedral semiconductors, whose depths were 0.18 eV from measured ones on average (21% of the mean depth), though both in gaps of over 3.5 eV were 0.8 eV too high. Formation energies were checked only for 8 interstitial 3d metals in Si, and were 0.43 eV (16%) from measured ones on average, and mostly too low.", "formation_energies": "They are VASP's, all raised by 0.04 eV, which is our DFT code's difference from it on single points at a charge of −1, each with its own elements. That is because VASP's PAW files here are lighter."}, "values": {"host_band_gap_in_HSE06_eV": 2.32, "stable_charges": [0, -1], "transition_levels": [{"charges": "0/-1", "above_valence_band_eV": 0.24, "below_conduction_band_eV": 2.08}], "formation_energy_with_fermi_level_at_valence_band_top_eV": {"0": 0.72, "-1": 0.96}, "formation_energy_with_fermi_level_in_mid_gap_eV": -0.2, "growth_for_these_energies": {"favours_the_defect": "most", "chemical_potentials_from_elements_at_0_K_eV": {"Cu": -0.14, "Zn": -1.07}, "in_equilibrium_with": ["elemental Te", "solid Cu₅Te₄ from our own calculations"]}, "unpaired_electrons": {"0": 1, "-1": 0}}, "bader_charges": {"method": "Bader's partition of r²SCAN+rVV10's density in our DFT code, on VASP's structures and spins, in units of e. They are usually much smaller than formal charges.", "by_the_cell's_charge": {"0": {"guest": 0.25, "atom_that_it_replaces": 0.6, "nearest_neighbours": [{"element": "Te", "count": 4, "mean_charge": -0.53, "in_the_perfect_crystal": -0.6}]}, "−1": {"guest": 0.2, "atom_that_it_replaces": 0.6, "nearest_neighbours": [{"element": "Te", "count": 4, "mean_charge": -0.57, "in_the_perfect_crystal": -0.6}]}}}, "second_code": {"method": "Our DFT code repeated the stable states in r²SCAN+rVV10 as single points on VASP's structures and spins, with its own PAW files and its own energies of the elements. It then searched each for a lower electronic state, with the spin free and the atoms held. The structures, the band edges, any change in a larger supercell and any hydrogen-like estimate are taken from the first calculation, so those aren't checked.", "levels_above_valence_band": {"(0/−1)": {"VASP_eV": 0.24, "dft_eV": 0.24, "difference_as_percent_of_the_gap": 0.2}}, "formation_energy_from_the_elements_in_mid_gap": {"VASP_eV": 0.69, "dft_eV": 0.73, "difference_as_percent": 5.2}, "search_by_charge": {"0": "It found no state more than 0.05 eV lower.", "−1": "It found no state more than 0.05 eV lower."}}}, "HSE06": {"method": {"name": "HSE06 supercell at one k-point, with the atoms relaxed from where r²SCAN+rVV10 left them after a search in PBEsol, and corrected for its size, with r²SCAN+rVV10's changes of energy in a larger supercell of 128 atoms", "program": "Our DFT code, after the semilocal runs in VASP 6.6.1, with our own scripts for the search, the relaxations and the size correction", "known_error": "As it's run here, against 45 measured levels of 3d metals on a site (19 in Si or Ge), this method was 0.18 eV off on average, or 16% of the gap (101% at worst), where guessing mid-gap is 24% off. Any that it didn't find in the gap (7) count as at its edge. That missed our pass mark, since it often mistook the change from one guest to another. As it's run here, 30 levels of 3d metals were 0.18 eV from measured ones on average, or 21% of their mean depth. Any that it didn't find in the gap (5) count as at its edge. The tests of the method as it's run here weren't blind: the calculation, and our rules for which values count, were refined after results on those cases had been seen, though nothing was fitted to them."}, "values": {"host_band_gap_eV": 2.32, "stable_charges": [0, -1], "further_charges_may_be_stable": true, "transition_levels": [{"charges": "0/-1", "above_valence_band_eV": 0.27, "below_conduction_band_eV": 2.06, "doubt": "Its hole may be widely spread, which in so small a cell makes it too deep"}]}}, "DD-RSH-CAM": {"method": {"name": "DD-RSH-CAM supercell at one k-point, with the atoms relaxed from where r²SCAN+rVV10 left them after a search in PBEsol, and corrected for its size, with r²SCAN+rVV10's changes of energy in a larger supercell of 128 atoms", "program": "Our DFT code, after the semilocal runs in VASP 6.6.1, with our own scripts for the search, the relaxations and the size correction", "known_error": "As it's run here, against 42 measured levels of 3d metals on a site (19 in Si or Ge), this method was 0.23 eV off on average, or 19% of the gap (89% at worst), where guessing mid-gap is 24% off. Any that it didn't find in the gap (7) count as at its edge. That missed our pass mark, since it often mistook the change from one guest to another. It gave no value for 3 more. As it's run here, 27 levels of 3d metals were 0.44 eV from measured ones on average, or 51% of their mean depth. We count that as a miss. Any that it didn't find in the gap (7) count as at its edge. It gave no value for 3 more, which may be the harder ones. The tests of the method as it's run here weren't blind: the calculation, and our rules for which values count, were refined after results on those cases had been seen, though nothing was fitted to them."}, "values": {"stable_charges": null, "transition_levels": null}}}, "agreement": "The functionals r²SCAN+rVV10 and HSE06 agree that this defect can turn negative (an acceptor level), and that it is stable at a charge of 0 and −1. A level counts here however deep it is, and needn't dope the crystal. Further charges may be stable in HSE06. The defect has no settled list of charges in DD-RSH-CAM. The one level that can be compared is (0/−1): r²SCAN+rVV10 and HSE06 put it 10% and 12% of the way up their gaps, and differ by 2% of the gap. Levels that aren't settled in DD-RSH-CAM are left out of this comparison, and may differ more. These results aren't independent: the hybrids start from r²SCAN+rVV10's structures and spins, or from each other's, and try no other charge, and r²SCAN+rVV10 takes HSE06's band edges. At a charge of +1 their spins differ, with a net moment of 2 μB in r²SCAN+rVV10, 0 μB in HSE06 and 0 μB in DD-RSH-CAM.", "formation_energy_from_the_elements_in_mid_gap": {"about": "The guest comes from its element at 0 K, and any atom that it replaces returns to its own, so no compound limits their chemical potentials. The Fermi level is in the middle of HSE06's gap, and each method has its own lowest charge there. The elements have r²SCAN's structures and magnetic orders in each method, but for weak moments and moves worth under 0.05 eV, and any change that r²SCAN found in a larger supercell is added in each. Unless it's noted otherwise, the r²SCAN and rev-vdW-DF2 values are VASP's, shifted by our DFT code's difference from it on single points in r²SCAN. The HSE06 value comes from the same code and supercells as its levels, with no dispersion forces. The rev-vdW-DF2 value comes from single points in VASP on r²SCAN's structures and spins, at each charge within 0.5 eV of the lowest in r²SCAN. HSE06's and rev-vdW-DF2's formation energies haven't been checked against measurements.", "r²SCAN+rVV10": {"program": "VASP, shifted towards our DFT code", "charge": -1, "energy_eV": 0.73}, "HSE06": {"program": "our DFT code", "charge": -1, "energy_eV": 0.55, "by_charge_with_fermi_level_at_valence_band_top_eV": {"0": 1.44, "−1": 1.71}}, "rev-vdW-DF2": {"program": "VASP, shifted towards our DFT code", "charge": -1, "energy_eV": 0.58}, "agreement": {"on_the_sign": "they agree", "spread_eV": 0.18, "spread_as_percent_of_the_mean_size": 29}}, "explaining_quantities": {"about": "These are for the first supercell, and the charges that came out stable, except those whose energy is only an estimate. Each functional relaxes from the last one's structure, and stops once it's predicted to gain under 8 meV more (16 in r²SCAN, after its first step), so distances may be a few hundredths of an Å off its own minimum, or still the last one's. One k-point can split bonds that should be equal, by as much as 6% for a soft centre in a narrow gap, and so a splitting of that size doesn't show a real distortion. A guest's move off its site may be false too. Orbitals are Kohn–Sham ones at the supercell's one k-point, which misses the band edges, and count from that functional's own valence-band top with no correction for the cell's charge, so they aren't transition levels. The nearest atoms needn't all be bonded.", "host_band_edges_on_r²SCAN+rVV10's_structure_with_the_mean_potentials_aligned": {"r²SCAN+rVV10": {"valence_band_top_eV": 0.0, "conduction_band_bottom_eV": 1.84}, "HSE06": {"valence_band_top_eV": -0.28, "conduction_band_bottom_eV": 2.05}}, "host_static_permittivity_in_r²SCAN_principal_values": [10.3, 10.3, 10.3], "r²SCAN+rVV10": {"moments_and_shares": "within VASP's atomic spheres", "nearest_atoms_of_the_replaced_atom_Å": {"Te": [2.63, 2.63, 2.64, 2.64]}, "by_charge": {"0": {"no_atom_moved_in_this_functional": true, "nearest_atoms_Å": {"Te": [2.54, 2.54, 2.57, 2.57]}, "guest_off_its_site_Å": 0.01, "largest_move_of_a_host_atom_Å": 0.09, "the_cell's_moment_μB": 1, "moment_on_the_guest_μB": 0.14, "highest_filled_orbital": {"eV": 0.02, "percent_on_the_guest": 10}, "lowest_empty_orbital": {"eV": 0.17, "percent_on_the_guest": 20}}, "-1": {"no_atom_moved_in_this_functional": true, "nearest_atoms_Å": {"Te": [2.54, 2.55, 2.56, 2.56]}, "guest_off_its_site_Å": 0.01, "largest_move_of_a_host_atom_Å": 0.09, "the_cell's_moment_μB": 0, "highest_filled_orbital": {"eV": 0.22, "percent_on_the_guest": 30}, "lowest_empty_orbital": {"eV": 2.6, "percent_on_the_guest": 0}}}}, "HSE06": {"moments_and_shares": "Hirshfeld's and Voronoi's, in our DFT code", "nearest_atoms_of_the_replaced_atom_Å": {"Te": [2.63, 2.63, 2.64, 2.64]}, "by_charge": {"+1": {"is_settled": false, "nearest_atoms_Å": {"Te": [2.55, 2.56, 2.59, 2.59]}, "guest_off_its_site_Å": 0.01, "largest_move_of_a_host_atom_Å": 0.08, "the_cell's_moment_μB": 0, "highest_filled_orbital": {"eV": -0.3, "percent_on_the_guest": 10}, "lowest_empty_orbital": {"eV": 0.21, "percent_on_the_guest": 8}}, "0": {"nearest_atoms_Å": {"Te": [2.57, 2.57, 2.59, 2.59]}, "guest_off_its_site_Å": 0.01, "largest_move_of_a_host_atom_Å": 0.07, "the_cell's_moment_μB": 1, "moment_on_the_guest_μB": 0.16, "highest_filled_orbital": {"eV": -0.05, "percent_on_the_guest": 3}, "lowest_empty_orbital": {"eV": 0.35, "percent_on_the_guest": 16}}, "-1": {"nearest_atoms_Å": {"Te": [2.56, 2.57, 2.58, 2.58]}, "guest_off_its_site_Å": 0.01, "largest_move_of_a_host_atom_Å": 0.07, "the_cell's_moment_μB": 0, "highest_filled_orbital": {"eV": 0.1, "percent_on_the_guest": 11}, "lowest_empty_orbital": {"eV": 3.15, "percent_on_the_guest": 0}}}}, "DD-RSH-CAM": {"moments_and_shares": "Hirshfeld's and Voronoi's, in our DFT code", "nearest_atoms_of_the_replaced_atom_Å": {"Te": [2.63, 2.63, 2.64, 2.64]}, "by_charge": {"+1": {"is_settled": false, "nearest_atoms_Å": {"Te": [2.56, 2.56, 2.6, 2.6]}, "guest_off_its_site_Å": 0.01, "largest_move_of_a_host_atom_Å": 0.08, "the_cell's_moment_μB": 0, "highest_filled_orbital": {"eV": -0.29, "percent_on_the_guest": 7}, "lowest_empty_orbital": {"eV": 0.45, "percent_on_the_guest": 5}}, "0": {"is_settled": false, "nearest_atoms_Å": {"Te": [2.57, 2.57, 2.6, 2.6]}, "guest_off_its_site_Å": 0.01, "largest_move_of_a_host_atom_Å": 0.07, "the_cell's_moment_μB": 1, "moment_on_the_guest_μB": 0.12, "highest_filled_orbital": {"eV": -0.06, "percent_on_the_guest": 2}, "lowest_empty_orbital": {"eV": 0.58, "percent_on_the_guest": 12}}, "-1": {"is_settled": false, "nearest_atoms_Å": {"Te": [2.57, 2.58, 2.59, 2.59]}, "guest_off_its_site_Å": 0.02, "largest_move_of_a_host_atom_Å": 0.07, "the_cell's_moment_μB": 0, "highest_filled_orbital": {"eV": 0.06, "percent_on_the_guest": 6}, "lowest_empty_orbital": {"eV": 3.55, "percent_on_the_guest": 0}}}}}, "structure": {"host": {"relaxed_in": "r²SCAN+rVV10", "relaxed_by": "our DFT code", "cell": {"a": 6.081}, "sites": [["Zn", "4a", 0, 0, 0], ["Te", "4c", 0.25, 0.25, 0.25]], "starting_structure": "a measured one from the Crystallography Open Database"}, "defect_in_r²SCAN+rVV10": {"supercell_vectors_Å": [[9.122, 0.0, -9.122], [0.0, 9.122, -9.122], [9.122, 9.122, 0.0]], "the_16_nearest_atoms_from_the_guest_by_charge_Å": {"0": [["Te", 1.47, 1.46, 1.47], ["Te", -1.47, 1.47, -1.47], ["Te", -1.47, -1.5, 1.48], ["Te", 1.48, -1.5, -1.47], ["Zn", -3.01, 0.04, -3.01], ["Zn", 3.02, 0.0, -3.01], ["Zn", -3.01, 0.0, 3.02], ["Zn", -3.02, -3.02, 0.03], ["Zn", 0.04, -3.02, -3.02], ["Zn", -0.03, 3.03, -3.01], ["Zn", 3.02, 0.05, 3.02], ["Zn", 3.03, -3.01, -0.01], ["Zn", -3.01, 3.03, -0.03], ["Zn", -0.02, -3.01, 3.03], ["Zn", 0.03, 3.03, 3.02], ["Zn", 3.02, 3.03, 0.04]], "-1": [["Te", 1.46, 1.47, 1.47], ["Te", -1.47, 1.47, -1.47], ["Te", 1.48, -1.48, -1.48], ["Te", -1.48, -1.48, 1.48], ["Zn", 3.01, 0.05, 3.01], ["Zn", 3.01, 3.02, 0.04], ["Zn", -0.04, 3.01, -3.01], ["Zn", -3.01, 0.04, -3.01], ["Zn", 3.02, -3.01, -0.03], ["Zn", 0.03, 3.02, 3.01], ["Zn", -3.02, -3.01, 0.04], ["Zn", -0.04, -3.01, 3.02], ["Zn", -3.02, 3.02, -0.04], ["Zn", 3.02, -0.03, -3.01], ["Zn", 0.05, -3.02, -3.02], ["Zn", -3.02, -0.04, 3.02]]}}}, "notes": {"on all the methods": ["Charges from +1 to −3 were calculated, in a supercell of 54 atoms whose images lie 12.9 Å apart. There, at one mean-value k-point, away from Γ, VASP relaxed 28 defect structures with PBEsol, and then, with r²SCAN+rVV10, the best at each charge that the defect held. A relaxation stops, often at its first step in the second functional, once it is predicted to gain under 4 meV more in the first or 8 meV in the second (16 after its first step), and that gain is counted. One that runs out of steps may have up to 50 meV left. The size correction (after Kumagai and Oba) uses a static permittivity of 10.3. Of the structures in PBEsol, 12 began from random distortions, at charges of +1, 0 and −1. Where PBEsol left other forms near the best there, the lowest few were relaxed in r²SCAN+rVV10 too. That stage found no clearly lower state that is counted. That gave no clearly lower state that is counted. With 0 μB at +1 it ended 0.24 eV lower in the first supercell, but that state couldn't be counted, so r²SCAN+rVV10's energy at that charge isn't settled.", "Every value leaves out spin–orbit coupling, which in r²SCAN+rVV10 narrows the host's gap by 0.27 eV (15%).", "The host was relaxed with its symmetry kept. On a coarser k-mesh that both codes took, VASP's gap with the supercell's PAW files differs from our DFT code's in HSE06 by −0.140 eV (−6.0%), and in DD-RSH-CAM by −0.109 eV (−3.9%). The conduction-band bottom is set by our DFT code's gap, so depths below it from VASP's cells would change by as much against VASP's own.", "DD-RSH-CAM's share of exact exchange comes from the electronic permittivity in r²SCAN, and wasn't made self-consistent. Fitted to the screening in the random-phase approximation on r²SCAN's bands, its inverse range is 1.19 Å⁻¹.", "The search can still miss a lower structure. In 91 settled defects of a random sample, twelve further random starting structures at each charge that they held lowered the least energy at some Fermi level by over 0.1 eV in 11, in r²SCAN's first supercell. The median of those falls was 0.4 eV (17% of the gap), and the largest 1.9 eV. Counting unstable charges too, 27 of 424 states fell by over 0.1 eV. This record's values include no such further random structures.", "To scale any error here, 0.1 eV is 4.3% of this crystal's gap in HSE06. The tests and other runs of ours that the methods' notes cite mostly used earlier builds of the programs."], "on r²SCAN+rVV10": ["Aligned by the mean electrostatic potential, HSE06's valence-band top lies 0.28 eV below r²SCAN+rVV10's, and its conduction-band bottom 0.21 eV above r²SCAN+rVV10's, whose gap is 1.84 eV with the supercell's settings. Unless it is said below, a deep level stays put while those edges move, so its depth changes by that edge's shift.", "With r²SCAN+rVV10, VASP also relaxed the states that are stable or nearly so in a larger supercell, of 128 atoms whose images lie 17.2 Å apart, and corrected them likewise. That changed their energies by −0.05 eV at +1, +0.07 eV at 0 and −0.01 eV at −1. The results include those changes, while the structures and the relaxation that follows a capture are the first cell's. Any other charge takes the change of the nearest one that was repeated. Counting from the valence-band top, the first cell alone gave (0/−1) at 0.31 eV.", "At a charge of 0 the hole has a wide orbital made of the band's own states, so that hole's energy is counted from the valence-band top, and moves with it from r²SCAN to HSE06.", "At a charge of −1, it has 4 Te at 2.55 Å, where Zn had 4 Te at 2.63 Å. At a charge of 0, with one unpaired electron and 38% of the atoms' spin on one Cu and two Te, it has 4 Te at 2.54 to 2.57 Å, where Zn had 4 Te at 2.63 Å.", "The following capture's numbers are only for information, and aren't settled, since a carrier has a wide orbital, which so small a cell confines. At a charge of 0 the defect can capture an electron from the conduction-band bottom, which frees 2.08 eV. The atoms then move, by 0.8 amu^½ Å in mass-weighted distance, and give 0.06 eV to phonons, so the emission peaks at 2.02 eV. Of that relaxation, 0.04 eV is the correction for the cell's size, mostly for the ions' polarisation beyond it. The motion and its forces are only those within the cell. They relax too little within the cell for the phonons' energy to be told from noise, but by a classical estimate the band is 0.13 eV wide at half its height at 300 K. As it came, that energy is 21 meV, for a Huang–Rhys factor of 3.0, which is only for information. The two states' parabolas cross 16.3 eV up, which is the classical barrier to capture without light. Any error in HSE06's gap passes into these energies.", "Where Cu has a partly filled d or f shell, its levels are less sure, since r²SCAN misplaces such a shell.", "These numbers aren't settled, and are only for information. With the Fermi level at the valence-band top, the formation energy came out at 0.90 eV at a charge of +1.", "With the Fermi level less than 1.36 eV below the conduction-band bottom its energy is below zero, so it would form until it had pushed the Fermi level back.", "The chemical potentials rest on energies at 0 K in r²SCAN+rVV10, by our DFT code, of the elements, the host and any competing phases, each relaxed within its symmetry and searched for lower magnetic states in small cells. Those phases were picked from lists of known and predicted crystals by earlier calculations and learned potentials' estimates, so one may have been missed. Unmeasured cells that seem to be only the host with a little of the guest weren't counted.", "The potentials depend on a compound of which our lists have no measured structure. If it isn't really so stable, the defect would usually cost less.", "Only the nearest neighbours are listed, so longer bonds may be left out."], "on HSE06": ["Our DFT code then relaxed the perfect cell and four of the defect's structures in HSE06, on the same lattice but without dispersion forces. The perfect cell's atoms hardly moved. The valence-band top is the perfect cell's highest level, moved by HSE06's step from its k-point to the true top, and the gap of 2.3 eV is HSE06's by our DFT code.", "A carrier is widely spread in the hybrid. In so small a cell such a hole's exchange with itself and the size correction tend to make its level too deep, and it may really be shallow. The levels beside a charge of +1 aren't settled.", "A charge of +1 isn't counted, since its last carriers are probably the band's own, which only so small a cell holds near the defect.", "At each structure's end our DFT code searched for a lower electronic state, with the net spin free. The atoms were held in that search, so it can miss a state that is lower only once they have moved. For the states that count it found none more than 0.03 eV lower.", "With r²SCAN+rVV10, VASP also relaxed the states that are stable or nearly so in a larger supercell, of 128 atoms whose images lie 17.2 Å apart, and corrected them likewise. That changed their energies by −0.05 eV at +1, +0.07 eV at 0 and −0.01 eV at −1. HSE06 wasn't run in that cell, and its energies at those charges are given the same changes. Any other charge takes the change of the nearest one that was repeated.", "As the Fermi level rises through the gap, the defect's charge seems to go from +1 to 0, then −1. (+1/0) isn't settled, and came out 0.08 eV above the valence-band top and 2.25 eV below the conduction-band bottom. (0/−1) lies 0.27 eV above the valence-band top and 2.06 eV below the conduction-band bottom.", "Counting from the valence-band top, the study from r²SCAN+rVV10's energies, in the same gap, has (0/−1) at 0.24 eV.", "At a charge of −1, it has 4 Te at 2.58 Å, where Zn had 4 Te at 2.63 Å. At a charge of 0, with one unpaired electron and 50% of the atoms' spin on one Cu and three Te, it has 4 Te at 2.57 to 2.59 Å, where Zn had 4 Te at 2.63 Å. At a charge of +1, it has 4 Te at 2.55 to 2.59 Å, where Zn had 4 Te at 2.63 Å.", "The defect's own relaxation in HSE06 gained 0.00 eV at +1, 0.01 eV at 0 and 0.01 eV at −1. At a charge of +1 and 0 a carrier has a wide orbital, which in so small a cell gains up to 0.09 eV too much by exchange with itself, so it may be bound that much less.", "The following capture's numbers are only for information, and aren't settled, since a carrier has a wide orbital, which so small a cell confines. At a charge of 0 the defect can capture an electron from the conduction-band bottom, which frees 2.06 eV. The atoms then move, by 1.2 amu^½ Å in mass-weighted distance, and give 0.10 eV to phonons, so the emission peaks at 1.96 eV. Of that relaxation, 0.05 eV is the correction for the cell's size, mostly for the ions' polarisation beyond it. The motion and its forces are only those within the cell. They relax too little within the cell for the phonons' energy to be told from noise, but by a classical estimate the band is 0.17 eV wide at half its height at 300 K. As it came, that energy is 20 meV, for a Huang–Rhys factor of 4.8, which is only for information. The two states' parabolas cross 9.9 eV up, which is the classical barrier to capture without light. Any error in HSE06's gap passes into these energies.", "Where Cu has a partly filled d or f shell, its levels are less sure, since its starting structures and spins come from semilocal functionals, and a hybrid too can misplace such a shell.", "Only the nearest neighbours are listed, so longer bonds may be left out."], "on DD-RSH-CAM": ["Our DFT code then relaxed the perfect cell and four of the defect's structures in DD-RSH-CAM, on the same lattice but without dispersion forces. The perfect cell's atoms hardly moved. The valence-band top is the perfect cell's highest level, moved by DD-RSH-CAM's step from its k-point to the true top, and the gap of 2.8 eV is DD-RSH-CAM's by our DFT code. DD-RSH-CAM's share of exact exchange falls from 100% at short range to 13% at long range, which is the inverse of the crystal's electronic permittivity, and is half way between at 0.4 Å.", "At each structure's end our DFT code searched for a lower electronic state, with the net spin free. The atoms were held in that search, so it can miss a state that is lower only once they have moved. For the states that count it found none more than 0.03 eV lower.", "With r²SCAN+rVV10, VASP also relaxed the states that are stable or nearly so in a larger supercell, of 128 atoms whose images lie 17.2 Å apart, and corrected them likewise. That changed their energies by −0.05 eV at +1, +0.07 eV at 0 and −0.01 eV at −1. DD-RSH-CAM wasn't run in that cell, and its energies at those charges are given the same changes. Any other charge takes the change of the nearest one that was repeated.", "Its levels in DD-RSH-CAM aren't settled, since at a charge of +1 and 0 a carrier has a wide orbital, which in so small a cell gains up to 0.2 eV too much by exchange with itself.", "Counting from the valence-band top, the study from r²SCAN+rVV10's energies, in HSE06's gap of 2.3 eV, has (0/−1) at 0.24 eV. That puts (0/−1) 2.08 eV below HSE06's conduction-band bottom.", "These further numbers aren't settled. By DD-RSH-CAM's own states, at +1, 0 and −1, (+1/0) lies 0.19 eV above the valence-band top, and (0/−1) lies 0.36 eV above the valence-band top. The energy of so spread a hole depends on the cell. At its one k-point, the perfect crystal's highest filled level lies 0.11 eV below the valence-band top, and the hole gains up to 0.20 eV by exchange with itself. At a charge of +1 another structure lies 0.17 eV lower, but there some of the charge is in a band."]}, "run_times": ["HSE06 single point, with a search for lower states, in our DFT code, 2 runs (54 atoms): 103 to 549 s each on 8 vCPUs (AMD EPYC, Intel Xeon).", "HSE06 relaxation, with a search for lower states, in our DFT code, 5 runs (54 atoms): 258 to 1,681 s each on 8 vCPUs (AMD EPYC, Intel Xeon).", "HSE06 band edges of the host in our DFT code (2 atoms): 20 s on 16 vCPUs (AMD EPYC).", "DD-RSH-CAM single point, with a search for lower states, in our DFT code (54 atoms): 678 s on 8 vCPUs (Intel Xeon).", "DD-RSH-CAM relaxation, with a search for lower states, in our DFT code, 5 runs (54 atoms): 323 to 2,638 s each on 8 vCPUs (AMD EPYC, Intel Xeon).", "DD-RSH-CAM band edges of the host in our DFT code (2 atoms): 23 s on 16 vCPUs (AMD EPYC).", "HSE06 single point of a reference in our DFT code, 2 runs (1 to 2 atoms): 14 to 20 s each on 8 vCPUs (AMD EPYC).", "r²SCAN+rVV10 single point, with a search for lower states, in our DFT code, 3 runs (54 atoms): 107 to 143 s each on 8 vCPUs (AMD EPYC, Intel Xeon).", "r²SCAN+rVV10 single point of a reference in our DFT code, 2 runs (1 to 2 atoms): 3 to 4 s each on 8 vCPUs (AMD EPYC)."]}